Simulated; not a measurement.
{"formula": "K3CaMn2Br9", "space_group": "P-3m1", "property": "effective masses", "method": {"name": "r²SCAN+U+rVV10 without spin–orbit coupling or phonons, as the bare bands' conductivity masses, averaged over each edge's carriers at 300 K", "program": "The DFT code and BoltzTraP2 26.3.1"}, "notes": ["A carrier's mass is the harmonic mean over directions.", "The distance to the next band is the least at one k-point, among the states within 0.1 eV of the edge.", "Spin–orbit coupling splits a degenerate valence top, and can make the holes' density-of-states mass lighter.", "The moments are held in their order, which a real crystal may have lost at 300 K. Another order, even of nearly the same energy, can halve or double a heavy mass.", "These masses can depend strongly on the U, and with the same U two codes differed by a quarter in one of our tests. Real carriers in such a crystal may hop as small polarons, which are left out.", "The remaining notes are on the crystal's structure and ground state.", "In our tests on five chlorides and bromides, the gap in r²SCAN with a U was up to 1.5 eV too narrow.", "r²SCAN+U+rVV10 can choose the wrong magnetic order, or give one to a crystal that really has none."], "caution": "Some of these results are doubtful; see the notes after them.", "values": {"electron_mass_mₑ": 1.3, "electron_masses_by_direction_mₑ": {"in the ab plane": 1.2, "along c": 1.7}, "electron_density_of_states_mass_mₑ": 0.84, "effective_density_of_conduction_states_at_300_K_per_cm3": 1.9e+19, "conduction_bottom_at": "Γ", "distance_to_the_next_conduction_band_of_its_spin_eV": 0.02, "hole_mass_mₑ": 3.0, "hole_masses_by_direction_mₑ": {"in the ab plane": 2.3, "along c": 8.6}, "hole_density_of_states_mass_mₑ": 6.8, "effective_density_of_valence_states_at_300_K_per_cm3": 4.5e+20, "valence_top_at": "A", "distance_to_the_next_valence_band_of_its_spin_eV": 0.0}, "structure": {"cell": {"a": 7.62, "c": 9.411}, "sites": [["K", "1a", 0, 0, 0], ["K", "2d", "1/3", "2/3", 0.3127], ["Ca", "1b", 0, 0, 0.5], ["Mn", "2d", "1/3", "2/3", 0.8384], ["Br", "3e", 0.5, 0, 0], ["Br", "6i", 0.1706, 0.8294, 0.6767]], "relaxed_in": "r²SCAN+U+rVV10 (U = 1.7 eV on Mn)", "starting_structure": "a calculated one from the Alexandria database"}, "ground_state": {"method": "r²SCAN+U+rVV10", "program": "dft", "energy_above_hull_meV_per_atom": 69, "magnetic_order": "antiferromagnetic"}, "notes_on_the_results": {"notes": ["Two bands of one spin meet at the valence top, to within 5 meV."], "on_the_method": {"known_error": "We have no test on magnets or on bands as narrow as its holes', whose masses depend strongly on the functional and the U, and whose real carriers often hop as small polarons."}}, "run_times": {"this_property": ["r²SCAN+U+rVV10 single point with band energies, 6 runs (15 atoms, 100 k-points, spin-polarised): from 22 s (bands at 24 k-points) to 2.6 min (bands at 320 k-points) on 16 vCPUs (Intel Xeon), summing to 7.5 min.", "BoltzTraP2, band interpolation and Boltzmann transport (15 atoms, 20 bands, 426 irreducible k-points): 18 s on 4 vCPUs (AMD EPYC).", "Together these used 2.0 vCPU-hours."]}}